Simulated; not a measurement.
{"material": "amorphous Ga₀.₉Zr₀.₁O₁.₅₅ on GaSb", "family": "amorphous insulators on silicon, germanium and other cubic channels", "design": {"channel": "GaSb", "host": "Ga", "guest": "Zr", "share": 0.1, "nitrogen": 0}, "what": "one periodic stack of amorphous Ga₀.₉Zr₀.₁O₁.₅₅ and GaSb(001), with two interfaces", "formula": "Ga112Zr7O122Sb40", "method": "A stack is periodic, with two abrupt interfaces on GaSb(001), and has no native oxide, interlayer, hydrogen or fixed charge. Both of the channel's faces end in Ga. The insulator has just enough extra anions to take the electrons of the faces' cut bonds. The insulator was melted and quenched between the faces by the learned potential PET-MAD, with every mass set to 25 u, under restraints that keep the channel whole, its back bonds free of anions, the anions apart and the film unpolarised. Then r²SCAN relaxed it for up to about eight steps at one k-point, with the channel's inner planes held, and lined up the two sides by the potentials at their atoms. The insulator's edges are medians over 6 cells of the glass alone, which PET-MAD quenched and r²SCAN relaxed. They are from PBE0 with 1/ε∞ of exact exchange, in one snapshot of PET-MAD's zero-point and 300 K vibrations. The channel's edges are HSE06's at r²SCAN's lattice, with the valence edge raised as spin–orbit coupling raises r²SCAN's. The code is our DFT code, but for the channel's lattice and spin–orbit shift and the glass's ε∞, which are VASP's.", "check_against_measurements": {"summary": "This method failed its check, against internal photoemission from one group on 12 channels and photoemission from seven groups on silicon. Between channels, a change in the insulator's conduction edge over the channel's valence edge was 0.68 eV off (root mean square), where 0.5 was allowed and predicting no change gives 0.70. A change of insulator was 0.69 eV off for electrons, against 0.64, and 0.87 for holes, against 0.92. Without silica, both were about twice as far off as predicting no change. Against internal photoemission, the conduction edges of insulators other than silica lay 0.5 eV too low on silicon, on average, and 0.5 eV too high on germanium. Barriers for holes were 0.7 eV too high on average, and Al₂O₃'s and HfO₂'s on silicon 0.9 to 2.3 eV too high. Nine of the alloy channels weren't compared, SiGe among them. The channel's gap, which the barrier for electrons subtracts, is unchecked, as are the density, the permittivity and the bonds.", "properties": {}}, "caveats": ["The potential feels no long-range field, and it sets where the ions near the interface end up, and so the interface's dipole. Melting eight pairs again in r²SCAN moved their mean barriers by up to 0.7 eV, and the standard errors leave that out.", "A stack has a gap if r²SCAN gives it over 0.3 eV at its one k-point. The others are averaged in, and the mean is unsound if they are the majority.", "By our own rule, a cell is partly crystallised if its cations' strongest Bragg peak is over half a perfect crystal's. Glassy ones have 0.15 to 0.4 of it, and some lie between.", "The hybrid's gaps of these glasses can miss those of real films by about 2 eV either way. Silica's is 9.9 eV against a measured 8.9 (Afanas'ev and Stesmans, 2000)."], "this_stack": {"electron_barrier_ev": 0.594, "hole_barrier_ev": 3.813, "r2scan_gap_at_one_k_point_ev": 1.043}, "mean_of_all_stacks": {"electron_barrier_ev": 0.39, "hole_barrier_ev": 4.018, "percent_with_a_gap": 100.0}, "partly_crystallised": false, "strongest_bragg_peak_of_the_cations": 0.22, "mean_atom_of_the_channel_faces": {"bonds_to_insulator_anions": 2.062, "bonds_to_insulator_cations": 0.25, "bonds_along_the_face": 0.0, "share_with_under_four_bonds": 0.0}, "largest_force_left_ev_angstrom": 0.334, "quench_ps": 14.7, "structure_from_learned_potential": {"lattice_angstrom": [[12.272, 0.0, 0.0], [0.0, 12.272, 0.0], [0.0, 0.0, 33.826]], "sites_fractional": [["Ga", 0.0394, 0.0213, 0.4596], ["Ga", 0.2223, 0.2518, 0.4536], ["Ga", 0.0352, 0.5289, 0.4492], ["Ga", 0.2382, 0.7092, 0.4603], ["Ga", 0.5315, 0.0125, 0.4476], ["Ga", 0.7234, 0.2169, 0.453], ["Ga", 0.5365, 0.5202, 0.4502], ["Ga", 0.7279, 0.729, 0.4519], ["Sb", 0.1232, 0.3788, 0.403], ["Sb", 0.375, 0.1319, 0.412], ["Sb", 0.1348, 0.8681, 0.4146], ["Sb", 0.381, 0.6225, 0.4091], ["Sb", 0.6286, 0.3674, 0.4071], ["Sb", 0.8813, 0.1155, 0.4125], ["Sb", 0.6294, 0.8685, 0.4038], ["Sb", 0.8786, 0.6286, 0.409], ["Ga", 0.9938, 0.2456, 0.3631], ["Ga", 0.2533, 0.0003, 0.3662], ["Ga", 0.004, 0.7556, 0.3647], ["Ga", 0.2557, 0.5023, 0.362], ["Ga", 0.4956, 0.2491, 0.3632], ["Ga", 0.7554, 0.0011, 0.363], ["Ga", 0.4963, 0.7492, 0.3617], ["Ga", 0.7543, 0.4988, 0.3637], ["Sb", 0.125, 0.125, 0.3174], ["Sb", 0.375, 0.375, 0.3174], ["Sb", 0.125, 0.625, 0.3174], ["Sb", 0.375, 0.875, 0.3174], ["Sb", 0.625, 0.125, 0.3174], ["Sb", 0.875, 0.375, 0.3174], ["Sb", 0.625, 0.625, 0.3174], ["Sb", 0.875, 0.875, 0.3174], ["Ga", 0.0, 0.0, 0.2721], ["Ga", 0.25, 0.25, 0.2721], ["Ga", 0.0, 0.5, 0.2721], ["Ga", 0.25, 0.75, 0.2721], ["Ga", 0.5, 0.0, 0.2721], ["Ga", 0.75, 0.25, 0.2721], ["Ga", 0.5, 0.5, 0.2721], ["Ga", 0.75, 0.75, 0.2721], ["Sb", 0.125, 0.375, 0.2267], ["Sb", 0.375, 0.125, 0.2267], ["Sb", 0.125, 0.875, 0.2267], ["Sb", 0.375, 0.625, 0.2267], ["Sb", 0.625, 0.375, 0.2267], ["Sb", 0.875, 0.125, 0.2267], ["Sb", 0.625, 0.875, 0.2267], ["Sb", 0.875, 0.625, 0.2267], ["Ga", 0.0, 0.25, 0.1814], ["Ga", 0.25, 0.0, 0.1814], ["Ga", 0.0, 0.75, 0.1814], ["Ga", 0.25, 0.5, 0.1814], ["Ga", 0.5, 0.25, 0.1814], ["Ga", 0.75, 0.0, 0.1814], ["Ga", 0.5, 0.75, 0.1814], ["Ga", 0.75, 0.5, 0.1814], ["Sb", 0.125, 0.125, 0.136], ["Sb", 0.375, 0.375, 0.136], ["Sb", 0.125, 0.625, 0.136], ["Sb", 0.375, 0.875, 0.136], ["Sb", 0.625, 0.125, 0.136], ["Sb", 0.875, 0.375, 0.136], ["Sb", 0.625, 0.625, 0.136], ["Sb", 0.875, 0.875, 0.136], ["Ga", 0.9975, 0.0017, 0.0889], ["Ga", 0.2533, 0.2485, 0.0889], ["Ga", 0.0043, 0.4958, 0.09], ["Ga", 0.2538, 0.7524, 0.0874], ["Ga", 0.4932, 0.0009, 0.0889], ["Ga", 0.7503, 0.2559, 0.0906], ["Ga", 0.497, 0.5019, 0.0893], ["Ga", 0.7542, 0.7505, 0.09], ["Sb", 0.1415, 0.3854, 0.0438], ["Sb", 0.3676, 0.1207, 0.04], ["Sb", 0.1231, 0.88, 0.0407], ["Sb", 0.3794, 0.6263, 0.0409], ["Sb", 0.6238, 0.3768, 0.0445], ["Sb", 0.8855, 0.1455, 0.0449], ["Sb", 0.6256, 0.8764, 0.0454], ["Sb", 0.8822, 0.6238, 0.0454], ["Ga", 0.0312, 0.26, 0.9955], ["Ga", 0.2024, 0.0367, 0.9903], ["Ga", 0.0345, 0.7143, 0.9994], ["Ga", 0.2463, 0.5155, 0.9869], ["Ga", 0.5164, 0.2337, 0.9994], ["Ga", 0.7239, 0.0403, 0.0109], ["Ga", 0.5349, 0.7295, 0.9974], ["Ga", 0.7298, 0.5254, 0.0025], ["O", 0.9287, 0.1596, 0.8367], ["O", 0.2426, 0.4786, 0.7151], ["O", 0.168, 0.1489, 0.802], ["Ga", 0.5337, 0.5509, 0.867], ["O", 0.2435, 0.7538, 0.923], ["O", 0.7905, 0.2701, 0.7577], ["Ga", 0.164, 0.4703, 0.5205], ["O", 0.4988, 0.4937, 0.5017], ["O", 0.3121, 0.3358, 0.5814], ["O", 0.5369, 0.0449, 0.6814], ["O", 0.4821, 0.885, 0.6298], ["O", 0.0652, 0.8059, 0.7005], ["O", 0.0127, 0.4582, 0.4974], ["Ga", 0.4288, 0.5931, 0.6236], ["O", 0.7476, 0.1153, 0.8887], ["Ga", 0.8174, 0.5482, 0.6664], ["O", 0.1223, 0.1616, 0.9682], ["O", 0.0432, 0.5307, 0.7421], ["O", 0.3739, 0.064, 0.8198], ["O", 0.987, 0.2365, 0.5335], ["Ga", 0.7963, 0.7755, 0.5417], ["O", 0.0919, 0.4329, 0.6494], ["O", 0.0441, 0.3563, 0.7935], ["Ga", 0.0664, 0.245, 0.8304], ["O", 0.7039, 0.0727, 0.8168], ["O", 0.5322, 0.1493, 0.8758], ["Ga", 0.768, 0.9226, 0.9275], ["O", 0.8678, 0.3933, 0.5647], ["O", 0.6644, 0.4572, 0.5486], ["Ga", 0.9157, 0.7727, 0.9039], ["O", 0.8649, 0.9672, 0.6718], ["Zr", 0.4644, 0.4621, 0.7856], ["O", 0.6185, 0.1188, 0.4747], ["Zr", 0.9608, 0.9295, 0.5608], ["O", 0.3014, 0.5263, 0.6423], ["O", 0.6137, 0.398, 0.7603], ["Ga", 0.3393, 0.6956, 0.8316], ["O", 0.5272, 0.165, 0.7581], ["Ga", 0.7784, 0.5146, 0.5814], ["Ga", 0.3605, 0.4079, 0.6919], ["O", 0.7928, 0.5162, 0.9522], ["O", 0.5243, 0.9599, 0.7627], ["O", 0.2006, 0.3204, 0.5043], ["Ga", 0.7642, 0.3961, 0.7245], ["O", 0.6587, 0.3077, 0.688], ["O", 0.8915, 0.5736, 0.6165], ["Ga", 0.1687, 0.0128, 0.8286], ["O", 0.1629, 0.9538, 0.7436], ["Ga", 0.9166, 0.3585, 0.5142], ["O", 0.6895, 0.3043, 0.8414], ["Ga", 0.7835, 0.1886, 0.8414], ["Ga", 0.9331, 0.5393, 0.874], ["Ga", 0.387, 0.3994, 0.9314], ["O", 0.492, 0.4687, 0.6716], ["Ga", 0.8583, 0.1564, 0.7339], ["O", 0.1388, 0.6165, 0.9757], ["Ga", 0.1663, 0.1463, 0.9134], ["Ga", 0.0347, 0.5392, 0.6146], ["O", 0.2088, 0.6416, 0.824], ["O", 0.4814, 0.9613, 0.4952], ["Ga", 0.101, 0.3937, 0.918], ["O", 0.9058, 0.1886, 0.6844], ["O", 0.4516, 0.5762, 0.7432], ["O", 0.8585, 0.8603, 0.7442], ["Ga", 0.5624, 0.59, 0.7018], ["Ga", 0.4055, 0.7378, 0.7392], ["Zr", 0.0021, 0.9107, 0.7595], ["O", 0.2685, 0.7058, 0.7128], ["O", 0.3999, 0.9569, 0.9039], ["Ga", 0.9942, 0.3222, 0.6728], ["O", 0.3466, 0.9175, 0.5637], ["Ga", 0.8485, 0.386, 0.9316], ["Ga", 0.1485, 0.3983, 0.7489], ["O", 0.2336, 0.4007, 0.9448], ["O", 0.3718, 0.5486, 0.9471], ["O", 0.3785, 0.1498, 0.5264], ["O", 0.9046, 0.0763, 0.5906], ["O", 0.3185, 0.1182, 0.7334], ["Zr", 0.3534, 0.214, 0.7827], ["O", 0.5438, 0.9127, 0.8448], ["O", 0.1058, 0.6514, 0.6451], ["Ga", 0.3673, 0.6421, 0.5428], ["O", 0.9885, 0.3514, 0.9534], ["Ga", 0.3934, 0.0868, 0.8765], ["Ga", 0.9068, 0.2366, 0.5815], ["Ga", 0.5528, 0.8052, 0.6684], ["O", 0.7496, 0.2942, 0.9503], ["O", 0.0671, 0.5345, 0.9023], ["O", 0.5194, 0.3181, 0.6077], ["O", 0.8779, 0.9191, 0.8876], ["O", 0.8838, 0.6807, 0.6916], ["O", 0.1534, 0.5906, 0.4762], ["Ga", 0.129, 0.1922, 0.5256], ["Ga", 0.3446, 0.8423, 0.6116], ["Ga", 0.5663, 0.2817, 0.729], ["O", 0.4781, 0.5344, 0.5775], ["O", 0.2451, 0.8988, 0.8482], ["O", 0.299, 0.3088, 0.6572], ["Ga", 0.9574, 0.0183, 0.8593], ["O", 0.3075, 0.5093, 0.5311], ["O", 0.372, 0.8853, 0.7146], ["O", 0.6034, 0.5031, 0.8221], ["Ga", 0.2134, 0.594, 0.6809], ["O", 0.0941, 0.0618, 0.8754], ["O", 0.8824, 0.4213, 0.689], ["Ga", 0.9601, 0.4785, 0.7847], ["Ga", 0.2175, 0.4079, 0.617], ["O", 0.6444, 0.6367, 0.9811], ["O", 0.7596, 0.2058, 0.5676], ["O", 0.0038, 0.9817, 0.5086], ["O", 0.4519, 0.2942, 0.9579], ["O", 0.493, 0.4124, 0.8902], ["Ga", 0.733, 0.0556, 0.5789], ["O", 0.6794, 0.0654, 0.6301], ["O", 0.2984, 0.1854, 0.8933], ["O", 0.6922, 0.8569, 0.6736], ["Ga", 0.3877, 0.2502, 0.6194], ["Ga", 0.4391, 0.9261, 0.8066], ["Ga", 0.3795, 0.6855, 0.9275], ["Ga", 0.1142, 0.673, 0.9212], ["Ga", 0.3131, 0.0676, 0.5637], ["O", 0.4242, 0.3363, 0.7349], ["O", 0.2339, 0.8536, 0.6486], ["Ga", 0.6948, 0.3145, 0.5382], ["O", 0.4761, 0.7827, 0.95], ["O", 0.028, 0.912, 0.6174], ["O", 0.7345, 0.064, 0.7291], ["O", 0.5001, 0.7174, 0.5319], ["Ga", 0.6048, 0.5966, 0.5272], ["O", 0.7702, 0.8122, 0.4914], ["O", 0.1023, 0.2781, 0.883], ["O", 0.6011, 0.645, 0.8985], ["O", 0.7988, 0.0325, 0.9616], ["Ga", 0.6289, 0.031, 0.8641], ["Ga", 0.5239, 0.1206, 0.5225], ["O", 0.4566, 0.3096, 0.8165], ["O", 0.3894, 0.7877, 0.7915], ["Ga", 0.0055, 0.6747, 0.7271], ["O", 0.0347, 0.7471, 0.7749], ["O", 0.9773, 0.5756, 0.8244], ["Ga", 0.6338, 0.0616, 0.7691], ["O", 0.6207, 0.1293, 0.9824], ["O", 0.0951, 0.2858, 0.7158], ["O", 0.8401, 0.6476, 0.8883], ["Zr", 0.9742, 0.0718, 0.6464], ["Ga", 0.4234, 0.8485, 0.5211], ["Ga", 0.7249, 0.6437, 0.9287], ["Zr", 0.1424, 0.1216, 0.7272], ["O", 0.7264, 0.6489, 0.5569], ["O", 0.9417, 0.7728, 0.5548], ["O", 0.8159, 0.4751, 0.7744], ["O", 0.1194, 0.0739, 0.6739], ["O", 0.3904, 0.1028, 0.6127], ["Ga", 0.437, 0.0205, 0.7207], ["O", 0.026, 0.948, 0.8171], ["O", 0.0459, 0.7458, 0.8747], ["O", 0.2044, 0.9968, 0.9377], ["Ga", 0.2589, 0.8956, 0.9028], ["O", 0.2615, 0.3457, 0.7807], ["O", 0.3063, 0.7526, 0.5067], ["O", 0.7897, 0.9217, 0.5631], ["Ga", 0.0899, 0.803, 0.6446], ["O", 0.713, 0.4789, 0.6297], ["O", 0.7037, 0.5377, 0.7051], ["O", 0.1336, 0.1378, 0.4726], ["O", 0.4142, 0.5612, 0.8311], ["O", 0.9844, 0.08, 0.7486], ["O", 0.1695, 0.1013, 0.5646], ["Ga", 0.7098, 0.4117, 0.8038], ["O", 0.7851, 0.3097, 0.4921], ["O", 0.8795, 0.4033, 0.8791], ["O", 0.6425, 0.616, 0.4713], ["Ga", 0.7223, 0.1565, 0.9408], ["Ga", 0.6036, 0.3881, 0.6453], ["O", 0.5807, 0.0497, 0.5662], ["O", 0.5536, 0.275, 0.5268], ["O", 0.9989, 0.2435, 0.624], ["Ga", 0.2257, 0.8562, 0.7063], ["Ga", 0.8302, 0.826, 0.6934], ["O", 0.7883, 0.7823, 0.9406], ["O", 0.5444, 0.7425, 0.7182], ["O", 0.008, 0.7572, 0.9479], ["Ga", 0.5277, 0.0345, 0.6222], ["O", 0.5371, 0.6627, 0.6502], ["O", 0.345, 0.6996, 0.5946], ["Ga", 0.5103, 0.8501, 0.8973], ["Zr", 0.4467, 0.3953, 0.5485], ["O", 0.4162, 0.7367, 0.8768], ["Ga", 0.7051, 0.011, 0.679], ["Ga", 0.5425, 0.294, 0.8607], ["O", 0.6299, 0.9403, 0.9097], ["Ga", 0.0746, 0.694, 0.8242], ["O", 0.125, 0.4803, 0.5757]]}, "structure_after_r2scan": {"lattice_angstrom": [[12.272, 0.0, 0.0], [0.0, 12.272, 0.0], [0.0, 0.0, 33.826]], "sites_fractional": [["Ga", 0.0342, 0.0126, 0.46], ["Ga", 0.2192, 0.2419, 0.4546], ["Ga", 0.0316, 0.5191, 0.45], ["Ga", 0.2351, 0.6998, 0.4612], ["Ga", 0.528, 0.0032, 0.448], ["Ga", 0.7185, 0.209, 0.4531], ["Ga", 0.5317, 0.5122, 0.4509], ["Ga", 0.7258, 0.7204, 0.452], ["Sb", 0.1233, 0.3725, 0.4038], ["Sb", 0.3736, 0.1267, 0.4132], ["Sb", 0.1332, 0.8619, 0.4157], ["Sb", 0.3796, 0.6179, 0.4099], ["Sb", 0.6266, 0.3621, 0.4078], ["Sb", 0.8789, 0.1107, 0.4132], ["Sb", 0.6291, 0.8627, 0.4044], ["Sb", 0.8782, 0.6225, 0.41], ["Ga", 0.9909, 0.243, 0.3633], ["Ga", 0.2508, 0.9962, 0.3665], ["Ga", 0.0017, 0.7527, 0.3649], ["Ga", 0.2536, 0.4997, 0.3622], ["Ga", 0.4928, 0.2463, 0.3632], ["Ga", 0.7531, 0.9982, 0.3629], ["Ga", 0.4937, 0.7468, 0.3618], ["Ga", 0.7523, 0.4956, 0.364], ["Sb", 0.125, 0.125, 0.3174], ["Sb", 0.375, 0.375, 0.3174], ["Sb", 0.125, 0.625, 0.3174], ["Sb", 0.375, 0.875, 0.3174], ["Sb", 0.625, 0.125, 0.3174], ["Sb", 0.875, 0.375, 0.3174], ["Sb", 0.625, 0.625, 0.3174], ["Sb", 0.875, 0.875, 0.3174], ["Ga", 0.0, 0.0, 0.2721], ["Ga", 0.25, 0.25, 0.2721], ["Ga", 0.0, 0.5, 0.2721], ["Ga", 0.25, 0.75, 0.2721], ["Ga", 0.5, 0.0, 0.2721], ["Ga", 0.75, 0.25, 0.2721], ["Ga", 0.5, 0.5, 0.2721], ["Ga", 0.75, 0.75, 0.2721], ["Sb", 0.125, 0.375, 0.2267], ["Sb", 0.375, 0.125, 0.2267], ["Sb", 0.125, 0.875, 0.2267], ["Sb", 0.375, 0.625, 0.2267], ["Sb", 0.625, 0.375, 0.2267], ["Sb", 0.875, 0.125, 0.2267], ["Sb", 0.625, 0.875, 0.2267], ["Sb", 0.875, 0.625, 0.2267], ["Ga", 0.0, 0.25, 0.1814], ["Ga", 0.25, 0.0, 0.1814], ["Ga", 0.0, 0.75, 0.1814], ["Ga", 0.25, 0.5, 0.1814], ["Ga", 0.5, 0.25, 0.1814], ["Ga", 0.75, 0.0, 0.1814], ["Ga", 0.5, 0.75, 0.1814], ["Ga", 0.75, 0.5, 0.1814], ["Sb", 0.125, 0.125, 0.136], ["Sb", 0.375, 0.375, 0.136], ["Sb", 0.125, 0.625, 0.136], ["Sb", 0.375, 0.875, 0.136], ["Sb", 0.625, 0.125, 0.136], ["Sb", 0.875, 0.375, 0.136], ["Sb", 0.625, 0.625, 0.136], ["Sb", 0.875, 0.875, 0.136], ["Ga", 0.998, 0.0004, 0.0896], ["Ga", 0.2543, 0.2469, 0.0895], ["Ga", 0.0042, 0.4952, 0.0908], ["Ga", 0.2535, 0.7524, 0.0881], ["Ga", 0.4932, 0.999, 0.0894], ["Ga", 0.7504, 0.2556, 0.0912], ["Ga", 0.4975, 0.5003, 0.09], ["Ga", 0.7547, 0.7494, 0.0909], ["Sb", 0.1384, 0.3805, 0.0446], ["Sb", 0.3643, 0.1164, 0.0404], ["Sb", 0.1204, 0.8756, 0.0414], ["Sb", 0.3767, 0.623, 0.0418], ["Sb", 0.6199, 0.3714, 0.0451], ["Sb", 0.8836, 0.1421, 0.0453], ["Sb", 0.6236, 0.8714, 0.0461], ["Sb", 0.8791, 0.6199, 0.0462], ["Ga", 0.0257, 0.2543, 0.9971], ["Ga", 0.1993, 0.0319, 0.9928], ["Ga", 0.0313, 0.7091, 0.0013], ["Ga", 0.2418, 0.5089, 0.9894], ["Ga", 0.5123, 0.2275, 0.0004], ["Ga", 0.7218, 0.0349, 0.0131], ["Ga", 0.5323, 0.7243, 0.9991], ["Ga", 0.7268, 0.5193, 0.0047], ["O", 0.9181, 0.1521, 0.8394], ["O", 0.2337, 0.4677, 0.7174], ["O", 0.1488, 0.1281, 0.8065], ["Ga", 0.5308, 0.5464, 0.8689], ["O", 0.2382, 0.7454, 0.9254], ["O", 0.787, 0.2608, 0.7586], ["Ga", 0.1586, 0.4612, 0.5209], ["O", 0.4947, 0.4858, 0.503], ["O", 0.3077, 0.3255, 0.5835], ["O", 0.5324, 0.0337, 0.6821], ["O", 0.4745, 0.8755, 0.6312], ["O", 0.0591, 0.7958, 0.7016], ["O", 0.0066, 0.4493, 0.4986], ["Ga", 0.4205, 0.5836, 0.6249], ["O", 0.7368, 0.1114, 0.8908], ["Ga", 0.8111, 0.5398, 0.6674], ["O", 0.1187, 0.1559, 0.9705], ["O", 0.0343, 0.5235, 0.7433], ["O", 0.3717, 0.0543, 0.8196], ["O", 0.9803, 0.2263, 0.5339], ["Ga", 0.794, 0.765, 0.5424], ["O", 0.0841, 0.4206, 0.6499], ["O", 0.0407, 0.35, 0.7959], ["Ga", 0.0572, 0.2339, 0.8321], ["O", 0.6969, 0.0631, 0.8188], ["O", 0.5211, 0.1417, 0.8752], ["Ga", 0.7591, 0.9126, 0.9306], ["O", 0.8661, 0.3839, 0.5667], ["O", 0.6589, 0.4451, 0.55], ["Ga", 0.9097, 0.7655, 0.9063], ["O", 0.8602, 0.9567, 0.6739], ["Zr", 0.472, 0.4601, 0.7873], ["O", 0.6139, 0.1103, 0.4755], ["Zr", 0.9574, 0.922, 0.5618], ["O", 0.2948, 0.5158, 0.6448], ["O", 0.6152, 0.3908, 0.763], ["Ga", 0.3351, 0.6882, 0.8334], ["O", 0.5273, 0.1616, 0.7616], ["Ga", 0.773, 0.5025, 0.5824], ["Ga", 0.3545, 0.3991, 0.6946], ["O", 0.7882, 0.5078, 0.9541], ["O", 0.5198, 0.9516, 0.7633], ["O", 0.194, 0.3106, 0.5056], ["Ga", 0.7603, 0.3885, 0.7265], ["O", 0.6528, 0.3021, 0.6901], ["O", 0.8861, 0.5632, 0.6179], ["Ga", 0.1504, 0.998, 0.8336], ["O", 0.1556, 0.9462, 0.745], ["Ga", 0.9099, 0.3496, 0.5152], ["O", 0.6774, 0.2949, 0.8422], ["Ga", 0.7731, 0.181, 0.8433], ["Ga", 0.9282, 0.5315, 0.8762], ["Ga", 0.3845, 0.3947, 0.9334], ["O", 0.4863, 0.4597, 0.6741], ["Ga", 0.8525, 0.1469, 0.734], ["O", 0.134, 0.6095, 0.9776], ["Ga", 0.1562, 0.1349, 0.9157], ["Ga", 0.0291, 0.5279, 0.6153], ["O", 0.2042, 0.6333, 0.8275], ["O", 0.4779, 0.9511, 0.496], ["Ga", 0.1001, 0.3852, 0.9192], ["O", 0.8884, 0.1767, 0.6831], ["O", 0.4458, 0.5692, 0.7444], ["O", 0.8556, 0.8477, 0.7456], ["Ga", 0.557, 0.5824, 0.7027], ["Ga", 0.3984, 0.7278, 0.7404], ["Zr", 0.9958, 0.9054, 0.7614], ["O", 0.2601, 0.6949, 0.7147], ["O", 0.3936, 0.9478, 0.9054], ["Ga", 0.9799, 0.3104, 0.6717], ["O", 0.342, 0.9074, 0.5649], ["Ga", 0.8469, 0.3792, 0.9338], ["Ga", 0.1313, 0.3843, 0.7459], ["O", 0.2318, 0.3939, 0.9459], ["O", 0.3695, 0.5422, 0.9497], ["O", 0.3707, 0.1352, 0.5263], ["O", 0.8985, 0.0655, 0.592], ["O", 0.3194, 0.1005, 0.7339], ["Zr", 0.3574, 0.198, 0.7819], ["O", 0.5372, 0.9046, 0.8466], ["O", 0.0986, 0.6401, 0.6468], ["Ga", 0.3633, 0.6312, 0.5435], ["O", 0.9877, 0.3473, 0.9548], ["Ga", 0.3839, 0.0753, 0.8766], ["Ga", 0.9, 0.2249, 0.5815], ["Ga", 0.5478, 0.7955, 0.6689], ["O", 0.7598, 0.2816, 0.9558], ["O", 0.0631, 0.526, 0.9037], ["O", 0.5156, 0.3075, 0.61], ["O", 0.8649, 0.9092, 0.8894], ["O", 0.8775, 0.6711, 0.6933], ["O", 0.1492, 0.5816, 0.4776], ["Ga", 0.1225, 0.1814, 0.526], ["Ga", 0.3377, 0.8318, 0.6125], ["Ga", 0.5633, 0.2768, 0.7315], ["O", 0.4704, 0.5226, 0.5798], ["O", 0.2364, 0.8909, 0.8516], ["O", 0.2961, 0.2991, 0.6598], ["Ga", 0.9425, 0.0099, 0.8619], ["O", 0.3026, 0.4987, 0.532], ["O", 0.3641, 0.8711, 0.7157], ["O", 0.6063, 0.5006, 0.8245], ["Ga", 0.2058, 0.5838, 0.6828], ["O", 0.0776, 0.0468, 0.8806], ["O", 0.8742, 0.4124, 0.6896], ["Ga", 0.9573, 0.472, 0.7874], ["Ga", 0.2119, 0.3977, 0.6184], ["O", 0.6396, 0.6287, 0.9829], ["O", 0.7524, 0.1954, 0.5683], ["O", 0.9994, 0.9745, 0.5096], ["O", 0.4547, 0.2877, 0.9572], ["O", 0.4858, 0.4079, 0.8907], ["Ga", 0.7275, 0.0442, 0.5793], ["O", 0.674, 0.0524, 0.6306], ["O", 0.2858, 0.1706, 0.8929], ["O", 0.6867, 0.8464, 0.675], ["Ga", 0.3837, 0.241, 0.6212], ["Ga", 0.4356, 0.9167, 0.8073], ["Ga", 0.374, 0.6784, 0.9301], ["Ga", 0.1083, 0.6651, 0.9233], ["Ga", 0.3063, 0.0574, 0.5646], ["O", 0.4218, 0.334, 0.7386], ["O", 0.2277, 0.8427, 0.6499], ["Ga", 0.6845, 0.3017, 0.5383], ["O", 0.4711, 0.776, 0.9517], ["O", 0.0243, 0.9044, 0.6193], ["O", 0.7287, 0.0537, 0.7304], ["O", 0.4968, 0.7064, 0.5339], ["Ga", 0.6033, 0.5874, 0.5271], ["O", 0.7645, 0.8012, 0.4926], ["O", 0.0936, 0.2689, 0.8844], ["O", 0.5986, 0.6399, 0.9002], ["O", 0.7942, 0.0236, 0.9633], ["Ga", 0.6209, 0.0234, 0.8664], ["Ga", 0.5165, 0.1069, 0.5225], ["O", 0.4391, 0.3107, 0.8179], ["O", 0.3831, 0.7796, 0.7927], ["Ga", 0.9972, 0.6687, 0.7295], ["O", 0.0323, 0.74, 0.7767], ["O", 0.9721, 0.5697, 0.8266], ["Ga", 0.6293, 0.0524, 0.7706], ["O", 0.6172, 0.1225, 0.9843], ["O", 0.0701, 0.2751, 0.7151], ["O", 0.8357, 0.6395, 0.8908], ["Zr", 0.9704, 0.0617, 0.6481], ["Ga", 0.4204, 0.8374, 0.522], ["Ga", 0.7205, 0.6355, 0.9313], ["Zr", 0.1404, 0.1218, 0.7324], ["O", 0.7248, 0.637, 0.5576], ["O", 0.9389, 0.7647, 0.5564], ["O", 0.8139, 0.4655, 0.7764], ["O", 0.11, 0.0725, 0.6791], ["O", 0.3858, 0.0938, 0.6135], ["Ga", 0.4322, 0.0035, 0.7203], ["O", 0.0097, 0.936, 0.8198], ["O", 0.0403, 0.7389, 0.8767], ["O", 0.1993, 0.9885, 0.9408], ["Ga", 0.2526, 0.8872, 0.9062], ["O", 0.2302, 0.2834, 0.7669], ["O", 0.3031, 0.7423, 0.5081], ["O", 0.7855, 0.9108, 0.564], ["Ga", 0.0835, 0.7919, 0.6456], ["O", 0.7061, 0.4717, 0.631], ["O", 0.6984, 0.5308, 0.7068], ["O", 0.1295, 0.1285, 0.4733], ["O", 0.4149, 0.5568, 0.8316], ["O", 0.9777, 0.0737, 0.7506], ["O", 0.163, 0.0918, 0.5658], ["Ga", 0.7101, 0.4051, 0.8071], ["O", 0.778, 0.3008, 0.4935], ["O", 0.8685, 0.3971, 0.8804], ["O", 0.6391, 0.6071, 0.4718], ["Ga", 0.7194, 0.1491, 0.9436], ["Ga", 0.5976, 0.3805, 0.6468], ["O", 0.5746, 0.0386, 0.5669], ["O", 0.5432, 0.2631, 0.5283], ["O", 0.9914, 0.231, 0.6244], ["Ga", 0.2166, 0.8466, 0.708], ["Ga", 0.8244, 0.816, 0.6948], ["O", 0.7829, 0.7734, 0.9437], ["O", 0.5374, 0.7346, 0.7189], ["O", 0.0035, 0.7508, 0.9497], ["Ga", 0.5223, 0.0242, 0.6225], ["O", 0.5299, 0.6532, 0.6512], ["O", 0.3382, 0.6891, 0.5957], ["Ga", 0.5044, 0.8417, 0.8994], ["Zr", 0.4405, 0.3869, 0.5494], ["O", 0.4114, 0.7269, 0.8789], ["Ga", 0.7011, 0.0011, 0.6798], ["Ga", 0.5293, 0.287, 0.8614], ["O", 0.6225, 0.9329, 0.9119], ["Ga", 0.0702, 0.6875, 0.8264], ["O", 0.1221, 0.4723, 0.5769]]}, "definitions": "The barrier for holes is the channel's valence edge less the insulator's, and that for electrons is the insulator's conduction edge less the channel's. By our own rule, the glass's valence edge passes over one filled level for every 20 anions, which in oxides usually puts it 0.2 to 0.7 eV under the highest, and with nitrogen can put it further. Its conduction edge passes over up to as many empty levels that are spread over fewer than ten atoms.", "run_times": ["r²SCAN and HSE06 on the channel's crystal in our DFT code (8 atoms): 64 s on 16 vCPUs (AMD EPYC).", "melt, quench and vibrations of the glass with PET-MAD, 6 runs (120 atoms): 2,066 to 2,532 s each on 4 vCPUs (AMD EPYC).", "r²SCAN relaxation of the glass in our DFT code, 6 runs (120 atoms): 149 to 357 s each on 16 vCPUs (AMD EPYC, Intel Xeon).", "levels of the glass in our DFT code, once with HSE06 and twice with dielectric-dependent PBE0, 6 runs (120 atoms): 392 to 522 s each on 16 vCPUs (AMD EPYC).", "melt and quench of the insulator on the channel with PET-MAD, 10 runs (281 atoms): 713 to 1,673 s each on 16 vCPUs (AMD EPYC, Intel Xeon).", "r²SCAN relaxation of the stack in our DFT code, 10 runs (281 atoms): 298 to 769 s each on 16 vCPUs (AMD EPYC, Intel Xeon)."]}